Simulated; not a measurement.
{"material": "P4₂/mnm IrO₂(110) on Fm-3m HoAs(100)", "family": "joints between two conductors", "design": {"substrate": "HoAs", "film": "IrO2", "fit": 1}, "method": "One abrupt interface between two stoichiometric slabs in vacuum, at 0 K, with the film strained to the substrate. Indices are on the axes of each space group's standard setting. Each crystal was relaxed beforehand in r²SCAN+rVV10 in VASP. The learned potential PET-MAD ranked its faces and endings, and with D3 chose the arrangement, and but for magnetic metals and some other magnets set the film's thinning and inner displacements and each slab's far face, which DFT holds as they are. r²SCAN+rVV10 in our DFT code (PAW, 480 eV, dipole correction) relaxed up to 6 Å on each side of the interface, and the same atoms of each slab alone, for up to three pairs of endings. The values are those of the pair with the highest work of separation less the cost of its two cuts, which is the potential's less what the bare slabs gain in DFT.", "check_against_measurements": {"summary": "The works were compared with published values for 30 pairs. The 6 pairs of solid elements, whose values rest on estimated surface energies, were 0.27 J/m² off (root mean square), but the 24 of a metal on a carbide, nitride or boride, mostly measured as liquid drops and then raised by 28% (the median by which the solid metals' calculated surface energies exceed their liquids' measured surface tensions), were 1.3 J/m² too high on average, and their differences hardly beat predicting none (1.15 against 1.26 J/m²). The work functions of 41 faces, nearly all of elements, were 0.31 eV off, and 0.11 eV too low on average. Works between other compounds, and the distance, are unchecked. About a fifth of the library was added after this comparison: most of its magnets, ordered alloys and semimetals, every crystal of over 24 atoms, and those with Pr, Nd or a noble gas.", "properties": {"work of separation": {"bar": "missed, with an error in a change of 1.18 J/m², against a bar of 0.45 and 1.44 for predicting no change", "least_change_taken_as_resolved": "1.45 J/m²"}, "contact potential": {"bar": "missed, with an error in a change of 0.41 eV, against a bar of 0.30 and 0.82 for predicting no change", "least_change_taken_as_resolved": "0.45 eV"}}}, "known_limit": "Where our DFT code holds a lanthanide's 4f shell in the core, it uses pslibrary's PAW files with an added f projector. That projector was set by agreement with VASP, so a repeat in VASP isn't wholly independent.", "warnings": ["The 4f electrons of Ho are held in the core, as for a trivalent atom, by pslibrary's PAW files with an added f projector that was set by agreement with VASP.", "Nothing tests how far the two crystals would react in time, or whether this interface could be grown. Other faces, endings or oxygen contents can give very different values."], "caution": "Some of these results are doubtful; see the notes after them.", "substrate": {"formula": "HoAs", "space_group": "Fm-3m", "lattice_lengths_A": [5.763, 5.763, 5.763], "face": "(100)", "cells_in_the_ending": 1, "outer_planes_before_relaxing": "HoAs, HoAs at 2.9 Å", "on_the_relaxed_bare_face": "each element's outermost atom lies at a depth of 0.0 Å for As and 0.2 Å for Ho", "bare_work_function_eV": 4.04}, "film": {"formula": "IrO2", "space_group": "P4_2/mnm", "lattice_lengths_A": [4.47, 4.47, 3.159], "face": "(110)", "cells_in_the_ending": 1, "outer_planes_before_relaxing": "O, Ir₂O₂ at 1.2 Å, O at 2.4 Å", "on_the_relaxed_bare_face": "each element's outermost atom lies at a depth of 0.0 Å for O and 1.1 Å for Ir", "note": "The lattice lengths are the unstrained crystal's, and the bare levels the strained film's.", "bare_work_function_eV": 6.1}, "fit": "4 cells of IrO₂(110) on 5 of HoAs(100), with [1-1-2] along [01-3], in 83.0 Å² and 136 atoms; the film is strained by +2.0% and +1.9% in the plane and −0.7% along its normal", "values": {"work_of_separation_J_per_m2": 2.46, "shortest_distance_across_A": 2.16, "contact_potential_eV": 2.05}, "standard_errors": {}, "definitions": {"work_of_separation_J_per_m2": "The energy to part the interface into two relaxed slabs, with the film still strained.", "shortest_distance_across_A": "The shortest distance between an atom of the substrate and one of the film.", "contact_potential_eV": "The film's work function less the substrate's, on the bare faces that join."}, "search": ["the learned potential PET-MAD, with D3's dispersion, relaxed 32 placings, and has a work of separation of 2.00 J/m² for this one", "HoAs ends, before relaxing and in one cell of its face, in HoAs, HoAs at 2.9 Å", "IrO₂ ends, before relaxing and in one cell of its face, in O, Ir₂O₂ at 1.2 Å, O at 2.4 Å", "the potential has no spin, and was given Y in place of Ho"], "other_endings": [], "bonding": "shortest distance across 2.16 Å (O–Ho, the film's atom first); contacts within 1.17 times their covalent radii and 0.7 Å of both atoms' shortest: O–Ho 14.5 per nm² at 2.16–2.48 Å, Ir–As 4.8 per nm² at 2.60–2.90 Å, Ir–Ho 6.0 per nm² at 2.74–2.92 Å", "structure": {"cell_A": [[4.075, 8.151, 0.0], [-8.151, 4.075, 0.0], [0.0, 0.0, 35.84]], "symbols": "Ho As Ho As Ho As Ho As Ho As Ho As Ho As Ho As Ho As Ho As Ho As Ho As Ho As Ho As Ho As Ho As Ho As Ho As Ho As Ho As O Ir Ir O O O O Ir Ir O O O O Ir Ir O O O O Ir Ir O O O O Ir Ir O O O O Ir Ir O O O O Ir Ir O O O O Ir Ir O O O O Ir Ir O O O O Ir Ir O O O O Ir Ir O O O O Ir Ir O O O O Ir Ir O O O O Ir Ir O O O O Ir Ir O O O O Ir Ir O O O", "substrate_atoms": 40, "positions_from_the_learned_potential_A": [[-2.04, 6.12, 6.92], [-4.08, 4.08, 6.78], [-4.08, 4.08, 9.73], [-2.04, 6.12, 9.76], [-2.03, 6.09, 12.4], [-4.07, 4.08, 12.6], [-3.68, 4.61, 16.08], [-2.05, 6.26, 14.92], [-2.04, 10.19, 6.92], [-4.08, 8.16, 6.78], [-4.08, 8.15, 9.73], [-2.04, 10.19, 9.76], [-1.97, 10.2, 12.68], [-4.07, 8.23, 12.67], [-4.03, 8.29, 15.89], [-1.19, 10.54, 15.94], [-6.12, 6.12, 6.92], [-0.0, 0.01, 6.78], [-0.0, 0.0, 9.73], [-6.12, 6.12, 9.76], [-6.06, 6.14, 12.77], [-8.14, 4.08, 12.78], [-0.06, 0.04, 15.77], [-5.99, 6.25, 15.67], [2.04, 6.12, 6.92], [-0.0, 4.08, 6.78], [-0.0, 4.08, 9.73], [2.04, 6.12, 9.76], [2.0, 6.1, 12.76], [-0.01, 4.0, 12.69], [-0.06, 4.01, 15.86], [1.9, 6.05, 15.67], [-2.04, 2.04, 6.92], [-0.0, 8.16, 6.78], [-0.0, 8.15, 9.73], [-2.04, 2.04, 9.76], [-2.1, 2.01, 12.68], [0.0, 8.15, 12.58], [-0.33, 7.75, 16.15], [-2.81, 1.85, 15.72], [0.52, 8.71, 29.06], [-0.5, 1.58, 27.85], [1.03, 7.18, 27.94], [2.93, 7.81, 27.98], [-6.98, 4.51, 27.97], [0.51, 8.71, 26.7], [-0.52, 1.57, 25.94], [0.51, 8.7, 24.76], [0.0, 0.04, 24.76], [-6.26, 4.75, 24.77], [2.19, 7.56, 24.76], [-0.51, 1.57, 23.56], [0.51, 8.7, 22.8], [-0.51, 1.57, 21.62], [1.02, 7.15, 21.58], [2.9, 7.8, 21.6], [-6.98, 4.52, 21.6], [0.46, 8.64, 20.43], [-0.48, 1.58, 19.68], [0.61, 8.8, 18.49], [0.01, 0.05, 18.5], [-6.28, 4.71, 18.43], [2.22, 7.6, 18.43], [-0.54, 1.59, 17.22], [1.54, 5.65, 29.06], [-3.56, 10.75, 27.85], [2.05, 4.13, 27.94], [-4.21, 8.83, 27.98], [-1.89, 9.6, 27.97], [1.53, 5.65, 26.7], [-3.58, 10.74, 25.94], [1.53, 5.65, 24.76], [-3.06, 9.21, 24.76], [-1.17, 9.84, 24.77], [-4.95, 8.58, 24.76], [-3.56, 10.74, 23.56], [1.53, 5.65, 22.8], [-3.57, 10.75, 21.62], [2.04, 4.12, 21.55], [-4.22, 8.83, 21.59], [-1.89, 9.61, 21.62], [1.51, 5.62, 20.31], [-3.59, 10.74, 19.69], [1.58, 5.7, 18.22], [-3.01, 9.22, 18.52], [-1.14, 9.81, 18.78], [-4.9, 8.55, 18.07], [-3.5, 10.73, 17.21], [-5.6, 6.67, 29.06], [-2.54, 7.69, 27.85], [-5.09, 5.14, 27.94], [-3.19, 5.78, 27.98], [-0.87, 6.55, 27.97], [-5.6, 6.67, 26.7], [-2.56, 7.68, 25.94], [-5.6, 6.67, 24.76], [-2.04, 6.16, 24.76], [-0.15, 6.79, 24.77], [-3.93, 5.53, 24.76], [-2.55, 7.68, 23.56], [-5.6, 6.66, 22.8], [-2.55, 7.69, 21.62], [-5.09, 5.16, 21.58], [-3.2, 5.78, 21.61], [-0.87, 6.53, 21.61], [-5.58, 6.69, 20.31], [-2.56, 7.68, 19.69], [-5.65, 6.61, 18.21], [-2.03, 6.16, 18.5], [-0.12, 6.84, 18.27], [-3.94, 5.47, 18.21], [-2.4, 7.76, 17.29], [-4.58, 3.62, 29.06], [-1.52, 4.64, 27.85], [-4.07, 2.09, 27.94], [-2.17, 2.72, 27.98], [0.15, 3.49, 27.97], [-4.58, 3.62, 26.7], [-1.54, 4.62, 25.94], [-4.58, 3.61, 24.76], [-1.02, 3.1, 24.76], [0.87, 3.73, 24.77], [-2.91, 2.47, 24.76], [-1.53, 4.63, 23.56], [-4.58, 3.61, 22.8], [-1.53, 4.62, 21.61], [-4.08, 2.08, 21.61], [-2.18, 2.7, 21.61], [0.15, 3.48, 21.59], [-4.53, 3.67, 20.42], [-1.52, 4.63, 19.68], [-4.67, 3.51, 18.44], [-1.05, 3.1, 18.5], [0.83, 3.76, 18.06], [-2.92, 2.51, 18.68], [-1.65, 4.58, 17.27]], "relaxed_positions_A": [[-2.04, 6.12, 6.92], [-4.08, 4.08, 6.78], [-4.08, 4.08, 9.73], [-2.04, 6.12, 9.76], [-1.93, 5.94, 12.41], [-4.03, 4.06, 12.67], [-3.5, 4.88, 15.86], [-2.88, 7.51, 14.38], [-2.04, 10.19, 6.92], [-4.08, 8.16, 6.78], [-4.08, 8.15, 9.73], [-2.04, 10.19, 9.76], [-1.98, 10.12, 12.74], [-4.15, 8.15, 12.49], [-4.48, 8.69, 16.2], [-1.09, 10.86, 15.84], [-6.12, 6.12, 6.92], [-0.0, 0.01, 6.78], [-0.0, 0.0, 9.73], [-6.12, 6.12, 9.76], [-6.11, 6.04, 12.75], [-8.16, 4.0, 12.76], [-0.24, 0.09, 15.65], [-5.94, 6.2, 15.6], [2.04, 6.12, 6.92], [-0.0, 4.08, 6.78], [-0.0, 4.08, 9.73], [2.04, 6.12, 9.76], [1.93, 6.1, 12.72], [-0.03, 3.95, 12.76], [0.05, 3.78, 15.89], [1.55, 6.21, 15.58], [-2.04, 2.04, 6.92], [-0.0, 8.16, 6.78], [-0.0, 8.15, 9.73], [-2.04, 2.04, 9.76], [-2.1, 1.96, 12.64], [0.01, 8.09, 12.55], [-0.61, 7.94, 15.93], [-2.86, 1.88, 15.66], [0.48, 8.81, 28.89], [-0.54, 1.68, 27.68], [0.99, 7.28, 27.77], [2.89, 7.91, 27.81], [-7.02, 4.61, 27.81], [0.48, 8.81, 26.53], [-0.56, 1.67, 25.77], [0.47, 8.8, 24.59], [-0.04, 0.14, 24.59], [-6.3, 4.85, 24.6], [2.15, 7.66, 24.59], [-0.55, 1.67, 23.39], [0.47, 8.8, 22.63], [-0.54, 1.68, 21.47], [0.98, 7.26, 21.43], [2.87, 7.91, 21.45], [-7.01, 4.61, 21.46], [0.43, 8.76, 20.26], [-0.52, 1.7, 19.54], [0.58, 8.91, 18.26], [-0.01, 0.16, 18.38], [-6.3, 4.79, 18.29], [2.2, 7.72, 18.28], [-0.53, 1.69, 17.09], [1.5, 5.75, 28.89], [-3.6, 10.85, 27.68], [2.01, 4.22, 27.77], [-4.24, 8.93, 27.81], [-1.93, 9.7, 27.81], [1.5, 5.75, 26.53], [-3.61, 10.84, 25.77], [1.49, 5.75, 24.59], [-3.09, 9.31, 24.59], [-1.2, 9.94, 24.6], [-4.98, 8.68, 24.59], [-3.6, 10.84, 23.39], [1.49, 5.74, 22.63], [-3.6, 10.85, 21.47], [2.01, 4.22, 21.41], [-4.25, 8.93, 21.45], [-1.92, 9.71, 21.47], [1.46, 5.73, 20.2], [-3.6, 10.86, 19.56], [1.52, 5.81, 18.15], [-3.01, 9.33, 18.43], [-1.15, 9.92, 18.58], [-4.97, 8.66, 18.31], [-3.63, 10.82, 17.06], [-5.63, 6.77, 28.89], [-2.58, 7.79, 27.68], [-5.12, 5.24, 27.77], [-3.22, 5.87, 27.81], [-0.91, 6.65, 27.81], [-5.64, 6.77, 26.53], [-2.59, 7.78, 25.77], [-5.64, 6.77, 24.59], [-2.07, 6.25, 24.59], [-0.19, 6.88, 24.6], [-3.96, 5.62, 24.59], [-2.58, 7.78, 23.39], [-5.64, 6.76, 22.63], [-2.58, 7.78, 21.47], [-5.12, 5.25, 21.43], [-3.23, 5.87, 21.45], [-0.91, 6.64, 21.46], [-5.61, 6.77, 20.2], [-2.55, 7.78, 19.55], [-5.67, 6.7, 18.15], [-2.05, 6.28, 18.33], [-0.16, 6.99, 18.03], [-3.95, 5.58, 18.02], [-2.52, 7.85, 17.12], [-4.62, 3.71, 28.89], [-1.56, 4.73, 27.68], [-4.1, 2.19, 27.77], [-2.21, 2.82, 27.81], [0.11, 3.59, 27.81], [-4.62, 3.71, 26.53], [-1.58, 4.72, 25.77], [-4.62, 3.71, 24.59], [-1.06, 3.2, 24.59], [0.83, 3.83, 24.6], [-2.95, 2.57, 24.59], [-1.56, 4.73, 23.39], [-4.62, 3.71, 22.63], [-1.56, 4.73, 21.45], [-4.11, 2.18, 21.44], [-2.22, 2.81, 21.45], [0.12, 3.59, 21.44], [-4.57, 3.76, 20.26], [-1.54, 4.76, 19.52], [-4.67, 3.64, 18.23], [-1.09, 3.22, 18.37], [0.81, 3.86, 18.05], [-2.95, 2.63, 18.5], [-1.57, 4.78, 17.0]], "largest_force_eV_per_A": 0.045}, "notes_on_the_results": {"warnings": ["HoAs has few states at its Fermi level, which its faces, strain or doping can therefore move, and it's calculated without spin–orbit coupling.", "The joined cell has rearranged, moving an atom of As in HoAs by 2.0 Å, and another search could end elsewhere."]}, "run_times": ["structure search with the learned potential PET-MAD and D3 (136 atoms): 304 s on 16 vCPUs (AMD EPYC).", "r²SCAN+rVV10 relaxation of a slab in our DFT code, 3 runs (40 to 136 atoms): 29 to 469 s each on 16 vCPUs (AMD EPYC).", "r²SCAN+rVV10 single point of a slab in our DFT code (136 atoms): 358 s on 60 vCPUs (Intel Xeon).", "r²SCAN+rVV10 single point of a slab in our DFT code, 2 runs (40 to 96 atoms): 91 to 172 s each on 16 vCPUs (AMD EPYC)."]}